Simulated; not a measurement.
{"formula": "Zr8Sn", "space_group": "I4/mmm", "property": "surface energy and work function", "of": {"face": "(1 0 1)", "termination": "half a plane of Zr2Sn, with 3 Zr at 1.33 Å beneath it as cut"}, "method": {"name": "r²SCAN on a slab", "program": "dft"}, "notes": ["The cut leaves half of one plane on each side, and a face that ends in a whole plane can have very different values.", "The cut breaks 30.8 Zr–Zr (3.15 to 3.26 Å) and 9.6 Zr–Sn (3.14 to 3.23 Å) bonds per nm², for the two new faces together.", "The slab is bare and stoichiometric. A learned potential (PET-OMat) chose its cut and starting positions, from which r²SCAN relaxed it.", "The values leave out spin–orbit coupling."], "caution": "Some of these results are doubtful; see the notes after them.", "values": {"surface_energy_J_per_m2": null, "work_function_eV": null}, "structure": {"cell": {"a": 9.738, "c": 4.348}, "sites": [["Zr", "8h", 0.3351, 0.3351, 0], ["Zr", "8i", 0.332, 0, 0], ["Sn", "2a", 0, 0, 0]], "relaxed_in": "r²SCAN", "starting_structure": "a calculated one from the Alexandria database", "slab": {"atoms": 54, "thickness_A": 11.9, "surface_cell": {"a": 9.74, "b": 10.66, "gamma": 90.0}}}, "ground_state": {"method": "r²SCAN", "program": "dft", "energy_above_hull_meV_per_atom": 33, "magnetic_order": "none"}, "notes_on_the_results": {"notes": ["More than 3.5 Å below the face, neighbouring atoms move 0.5 Å against each other as the slab relaxes, so it may no longer be a piece of this crystal. So its figures are unreliable, and none is given as a value."], "on_the_method": {"known_error": "None applies, since it gives no value."}}, "run_times": {"this_property": ["The learned potential PET-OMat, first guess at the structure, which DFT may not use (9 atoms): 9 s on 4 vCPUs (AMD EPYC).", "The learned potential PET-OMat, screening and relaxations of candidate slabs, 3 runs (at most 112 atoms): from 50 s (1 face) to 4.6 min (13 faces) on 16 vCPUs (AMD EPYC), summing to 6.8 min.", "r²SCAN relaxation in a fixed cell, 6 runs (cell with vacuum): from 39 s (27 atoms, 36 k-points, 5 steps) to 4.3 min (54 atoms, 16 k-points, 8 steps) on 16 vCPUs, summing to 11 min.", "r²SCAN single point, 11 runs: from 15 s (9 atoms, 1,088 k-points) to 5.0 min (54 atoms, 36 k-points, cell with vacuum) on 16 vCPUs, summing to 21 min.", "Together these used 10 vCPU-hours.", "These runs were for 6 cuts of its faces together."]}}